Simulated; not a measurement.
{"formula": "K3Ce3SnSe8", "space_group": "R-3m", "property": "magnetic ground state among collinear orders", "method": {"name": "r²SCAN+rVV10", "program": "dft", "known_error": "On compounds of Ce, Yb and the actinides in our tests, it told rightly whether a magnet has a net moment or is an antiferromagnet in 29 of 41, and gave moments to 30 of 43 that have no magnetic order. Its competing phases and elements may have used any of our builds. Put on one zero, their energies agreed within 0.13 meV per atom in nine of ten, but about one magnetic run in fifty ended in another state."}, "notes": ["The moments are spins alone, and a site's is that within a sphere whose radius is about 0.4 of its atom's shortest bond.", "The values with spin–orbit coupling rest on a further run, with no atom moved and the spins started along c. All the others leave it out. A small change in Ce's spin doesn't show that the coupling matters little.", "The polarisation is averaged over about 0.1 eV.", "r²SCAN leaves the 4f electron of trivalent Ce at the Fermi level, which can make an insulator a metal. A partly filled 4f shell has several states in r²SCAN, and a calculation can end in one that is up to 0.1 eV per atom above the lowest.", "r²SCAN+rVV10 can give a metal moments that are too large, or that the real one lacks, and can choose the wrong order.", "The moment on Ce is the spin alone, without the orbital moment, which opposes the spin and is usually larger."], "caution": "Some of these results are doubtful; see the notes after them.", "structure": {"cell": {"a": 8.506, "c": 22.956}, "sites": [["K", "9d", 0.5, 0, 0.5], ["Ce", "9e", 0.5, 0, 0], ["Sn", "3a", 0, 0, 0], ["Se", "6c", 0, 0, 0.2623], ["Se", "18h", 0.1743, 0.8257, 0.5988]], "relaxed_in": "r²SCAN+rVV10", "starting_structure": "a calculated one from the Alexandria database"}, "values": {"magnetic_order": "ferromagnetic", "kind_of_order_is_decided_in_this_method": false, "net_moment_μB_per_formula_unit": 2.53, "magnetisation_T": 0.062, "site_moments_μB": {"Ce": 0.86}, "spin_polarisation_at_fermi_level_percent": 89, "with_spin_orbit": {"sizes_of_spin_moments_μB": {"Ce": 0.84}, "net_spin_moment_μB_per_formula_unit": 2.41}, "without_it_on_the_same_k_points": {"sizes_of_spin_moments_μB": {"Ce": 0.85}, "net_spin_moment_μB_per_formula_unit": 2.44}, "list_of_orders": [{"order": "parallel spins", "energy_meV_per_magnetic_atom": 0}, {"order": "spins opposed in none of the Ce–Ce pairs at 4.25 Å and all at 8.04 Å", "energy_meV_per_magnetic_atom": 0.0}, {"order": "spins opposed in 2/3 of the Ce–Ce pairs at 4.25 Å and 1/3 at 8.04 Å", "energy_meV_per_magnetic_atom": 1.0}, {"order": "spins opposed in 2/3 of the Ce–Ce pairs at 4.25 Å and 2/3 at 8.04 Å", "energy_meV_per_magnetic_atom": 38}]}, "ground_state": {"method": "r²SCAN+rVV10", "program": "dft", "energy_above_hull_meV_per_atom": 44}, "notes_on_the_results": {"notes": ["By their coarse meshes of k-points, the list's energies can be several meV off.", "The magnetic order is undecided, since the lowest states are too close to rank with confidence. One of them has opposed spins and no net moment, and the values are for another.", "No state is clearly lower than this one, of those found from five collinear starts. The list's distances and energies, per Ce, are from rougher runs with fewer k-points, on the structure relaxed from parallel spins. With the full k-points, and relaxed only where that promised a gain, the best other state lies 0.3 meV per Ce lower. That is so slight that parallel spins are shown by convention. The list leaves out the state without moments, which lies at +343.", "The ground state's Fermi level lies about 0.5 eV below a gap of about 0.3 eV, with 2 holes between them for every 15 atoms."]}}